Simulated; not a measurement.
{"formula": "Zr5In", "space_group": "P-62m", "property": "relaxed structure and formation energy", "method": {"name": "r²SCAN", "program": "dft", "known_error": "On alloys and other crystals with few anions or none in our tests, it missed measured formation enthalpies by 0.05 eV per atom and volumes by 1.5% on average. Its competing phases and elements may have used any of our builds. Put on one zero, their energies agreed within 0.13 meV per atom in nine of ten, but about one magnetic run in fifty ended in another state."}, "notes": ["A learned potential took the relaxation's first steps, and DFT finished it. No distortion of lower symmetry was looked for, except any that an order of spins or orbitals brings, so the crystal may be unstable against one.", "The hull is built from a list of measured and predicted phases of these elements, in the same method. Most of those were relaxed by a learned potential and then loosely by DFT, which in a few left the potential's cell as it was.", "In our tests the cohesive energies of 22 transition metals missed by 0.4 eV per atom on average, and a compound carries its elements' errors in proportion.", "The states at the Fermi level are averaged over about 0.1 eV.", "A label such as Zr1 counts that element's sites, in the structure's order.", "The formation energy is relative to ω-Zr (lower in r²SCAN than its usual form) and tetragonal In."], "structure": {"cell": {"a": 5.546, "c": 5.186}, "sites": [["Zr", "2c", "1/3", "2/3", 0], ["Zr", "3g", 0.3229, 0, 0.5], ["In", "1a", 0, 0, 0]], "relaxed_in": "r²SCAN", "before_relaxation": {"source": "a calculated one from the Open Quantum Materials Database", "space_group": "P-62m", "cell": {"a": 5.523, "c": 5.213}, "sites": [["Zr", "2c", "1/3", "2/3", 0], ["Zr", "3g", 0.325, 0, 0.5], ["In", "1a", 0, 0, 0]]}}, "values": {"formation_energy_eV_per_atom": -0.134, "energy_above_hull_meV_per_atom": 64, "cohesive_energy_eV_per_atom": 5.28, "band_gap_eV": 0.0, "states_at_fermi_level_per_eV_per_atom": 0.72, "unenhanced_sommerfeld_coefficient_mJ_per_K2_per_mol_of_atoms": 1.69, "density_g_per_cm3": 6.86, "volume_Å3_per_atom": 23.02, "magnetic_order": "none", "dimensions_of_bonding": 3, "is_polar": false, "nearest_neighbours_Å": {"Zr–Zr": 3.1, "Zr–In": 3.15}, "neighbours": {"Zr1": "9 Zr at 3.20 Å and 3 In at 3.20 Å [anticuboctahedron]", "Zr2": "10 Zr (2 at 3.10, 4 at 3.20 and 4 at 3.25 Å) and 2 In at 3.15 Å [anticuboctahedron]", "In": "12 Zr (6 at 3.15 and 6 at 3.20 Å) [anticuboctahedron]"}, "lowest_mixture_of_other_formulas": [{"formula": "Zr3In", "space_group": "Pm-3m", "share_of_atoms": 0.667, "formation_energy_eV_per_atom": -0.298, "structure_is_from": "the Materials Project"}, {"formula": "Zr", "share_of_atoms": 0.333}], "energy_above_that_mixture_meV_per_atom": 64}, "notes_on_the_results": {"notes": ["Another structure of this formula, one from Alexandria in space group Cmmm, lies 34 meV per atom below the crystal. That structure has a formation energy of −0.169 eV per atom and 22.7 Å³ per atom, and is listed with 6 atoms in its primitive cell. On its own mesh of k-points, that structure's gap is zero in r²SCAN.", "No lower state came from starting with parallel or opposed spins. The first, coarse run had moments, which died in the relaxation."]}, "run_times": {"relaxation_and_ground_state": ["The learned potential PET-MAD, first guess at the structure, which DFT may not use (6 atoms): 14 s on 4 vCPUs (AMD EPYC).", "r²SCAN single point, 11 runs: from 8 s (6 atoms, 7×7×7 k-mesh, light settings) to 42 s (12 atoms, 196 k-points, spin-polarised, light settings) on 4 vCPUs (Intel Xeon), summing to 3.4 min.", "r²SCAN single point, 3 runs (12 atoms, spin-polarised, light settings): from 16 s (168 k-points) to 39 s (192 k-points) on 16 vCPUs, summing to 83 s.", "r²SCAN relaxation, 2 runs (6 atoms, 392 k-points, spin-polarised, 5 steps): 15 to 19 s each on 16 vCPUs (Intel Xeon).", "r²SCAN single point with band energies (6 atoms, 392 k-points, bands at 147 k-points): 26 s on 4 vCPUs (Intel Xeon).", "Together these used 47 vCPU-minutes."]}}